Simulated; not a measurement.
{"film": "amorphous As₂Se₃", "guest": "Pd", "charge": "0", "method": "Plane-wave PAW DFT in our DFT code, at Γ, in fixed periodic cells with one added atom of the guest. Many starts were proposed by a learned potential, and r²SCAN found every structure here, with a cutoff of 330 eV, coarse grids and a held total spin. Energies are single points at those structures, with a free spin and the program's search for lower electronic states, in r²SCAN, r²SCAN+rVV10 and PBEsol at 570 eV, and in HSE06 and DD-PBE0 at 510 eV. (The cutoffs are smooth, and the program's warnings quote their upper ends, 10% higher.) Another method may prefer another site, spin or path than r²SCAN's. DD-PBE0 is PBE0 with 1/ε∞ of exact exchange, here 0.13. A full shell with a wide gap was tested for a magnetic state only in r²SCAN. There is no spin–orbit coupling, and no thermal or zero-point term. A cell's highest filled and lowest empty Kohn–Sham levels are given where they lie at the guest, shifted for its images, which can put them outside the gap.", "cells": "The film is modelled by 6 periodic cells, with no surface, which were chosen from 10 for a low energy and a wide gap. First a learned NEP potential quenched them from the melt at a median rate of about 0.5 K/ps under 0.3 GPa, and the learned PET-MAD-S 1.6 annealed those. r²SCAN, in an earlier build of our DFT code, then aged each by keeping whichever of over 100 local disturbances lowered it, and r²SCAN+rVV10 relaxed it to zero stress. This record uses 2 of them.", "check_against_measurements": "This film and charge haven't been checked. In the method's main check, which it missed, singly charged ions' barriers in SiO₂ and As₂Se₃ were about a quarter too low. Six looser comparisons were from 56% too low to 31% too high, and four disputed or doubtful measurements were missed by factors of 2 to 9.", "known_errors": "Cells' barriers scatter by a median 21% of their mean. A missed chain leaves a barrier too high, and a missed site too low. Searched twice as hard from another seed, 11 barriers under 2.8 eV moved by a mean of 7% (37% at worst). Higher ones are usually too high: 11 moved by a mean of 12% (39% at worst), mostly downwards. The RPA, at r²SCAN's structures, differed from 113 full shells' barriers by a mean of 4%, and VASP's r²SCAN from 14 barriers by 1%. In cells four times as large, 9 barriers at charge +1 moved by a mean of 1.4%, and 3 other saddles weren't found again. Real films have rarer and deeper traps, and other defects, than a few small cells do.", "film_alone": {"atoms_in_a_cell": {"As": 42, "Se": 63}, "density_g_per_cm3": 4.47, "r²SCAN_permittivity_at_Γ_as_a_median_of_three_cells": {"static": 10.57, "optical": 7.47}, "gap_at_Γ_eV": {"r²SCAN": 1.52, "r²SCAN+rVV10": 1.5, "PBEsol": 1.23, "HSE06": 2.0, "DD-PBE0": 2.0}, "flaws_summed_over_these_cells": {"As with 4 bonds": 1, "Se with 3 bonds": 2, "Se with 1 bonds": 1}}, "definitions": "A cell's barrier is the highest top on the lowest chain of hops found that takes the guest from its lowest site to a site at least 10 Å away, and counts from the lowest site. The search, in r²SCAN, pulled the guest from the low sites in many directions, ran elastic bands between some of them, converged the saddles that mattered, and relaxed to both sides of each. The other methods were run only at the first site and r²SCAN's one or two highest tops, so they can miss their own highest. It's that atom's own barrier, with no field and no other defect. The charge is the whole cell's, and the barrier has no correction for its images. The film's strain energy is that of its atoms as they stand, with the guest taken away, over the untouched film. Its lasting change compares the last site with the first, each emptied and relaxed. Two of the film's atoms count as bonded up to 0.33 Å over their covalent radii's sum, unless both are Si, Ge, B or P and they share two or more N, O or C neighbours. A bond is listed as broken or made only if their distance also changes by over 0.5 Å, and a metal's contacts with metals, Si or Ge aren't listed.", "this_charge's_mean_energy_over_the_stablest_at_mid-gap_eV": {"r²SCAN": 0.0, "HSE06": 0.0}, "mean_barrier_eV": {"r²SCAN": 0.99, "r²SCAN+rVV10": 1.0, "PBEsol": 0.87, "HSE06": 1.11, "DD-PBE0": 1.0}, "methods_spread_percent_of_r²SCAN's": 24, "methods_agree_on_the_cells'_order": true, "rates": {"about": "log₁₀ of the rate a second of such a move, from each method's mean barrier, with an assumed prefactor of 10¹³ a second, no field, and the film and the charge unchanged. An error of 0.2 eV is 1.5 powers of ten at 400 °C.", "100 °C": {"r²SCAN": -0.4, "r²SCAN+rVV10": -0.5, "PBEsol": 1.2, "HSE06": -2.0, "DD-PBE0": -0.5, "r²SCAN's_slowest_and_fastest_cells": [-3.2, 2.4]}, "400 °C": {"r²SCAN": 5.6, "r²SCAN+rVV10": 5.5, "PBEsol": 6.5, "HSE06": 4.7, "DD-PBE0": 5.5, "r²SCAN's_slowest_and_fastest_cells": [4.0, 7.1]}}, "by_cell": {"cell 1": {"search": "4 paths that a learned potential proposed, 132 pulls and 24 bands met 112 sites and 12 converged saddles, in 7,635 force calls, of which the last 3,785 gained little or nothing.", "barrier_eV": {"r²SCAN": 0.79, "r²SCAN+rVV10": 0.8, "PBEsol": 0.59, "HSE06": 0.79, "DD-PBE0": 0.74}, "r²SCAN": {"lowest_site": {"film's_bonds_changed": {"broken": {"Se–Se": 1}}, "neighbours_Å": "Se 2.39, Se 2.46, Se 2.50, Se 2.52, Se 3.16", "guest's_Bader_charge_e": 0.21, "cell's_moment_μB": 0, "film's_strain_energy_eV": 1.93, "atoms_within_3.6_Å_of_the_guest_xyz": "Se 0.04 -1.95 -1.38; Se -2.32 0.55 -0.63; Se -0.13 1.99 1.51; Se 2.19 -0.72 1.01; Se -1.58 -1.65 2.18; Se 1.68 2.43 -1.82"}, "highest_top": {"distance_from_the_lowest_site_Å": 6.6, "film's_bonds_changed_since_then": {"made": {"Se–Se": 1}}, "neighbours_Å": "As 2.38, As 2.45, As 2.53, Se 2.60", "guest's_Bader_charge_e": -0.07, "cell's_moment_μB": 0, "film's_strain_energy_eV": 0.45, "atoms_within_3.6_Å_of_the_guest_xyz": "As 0.26 -1.51 1.82; As 1.59 1.81 -0.45; As -1.55 -1.40 -1.43; Se -2.02 1.01 -1.30; Se 0.19 -0.97 -3.03; As -2.67 0.34 1.85; Se -0.84 -0.06 3.38"}, "hops": [{"top_eV": 0.77, "neighbours_at_the_top_Å": "Se 2.54, Se 2.57, Se 2.58, Se 2.58, Se 2.63", "next_site_eV": 0.02, "neighbours_there_Å": "As 2.38, Se 2.41, Se 2.56, Se 2.58", "guest_moves_Å": 2.4, "film's_largest_move_Å": 0.8}, {"top_eV": 0.7, "neighbours_at_the_top_Å": "As 2.53, Se 2.54, Se 2.55, Se 2.66, Se 2.67", "next_site_eV": 0.09, "neighbours_there_Å": "As 2.46, As 2.49, Se 2.50, Se 2.53, As 2.75", "guest_moves_Å": 2.6, "film's_largest_move_Å": 0.7, "lesser_sites_passed": 1}, {"top_eV": 0.5, "neighbours_at_the_top_Å": "As 2.46, Se 2.48, As 2.57, Se 2.68, Se 2.94", "next_site_eV": 0.34, "neighbours_there_Å": "Se 2.46, As 2.48, As 2.50, Se 2.51, As 2.78", "guest_moves_Å": 2.0, "film's_largest_move_Å": 1.1, "lesser_sites_passed": 2}, {"top_eV": 0.79, "neighbours_at_the_top_Å": "As 2.38, As 2.45, As 2.53, Se 2.60", "next_site_eV": 0.04, "neighbours_there_Å": "As 2.42, As 2.49, Se 2.56, As 2.59, Se 2.67", "guest_moves_Å": 2.9, "film's_largest_move_Å": 0.7}, {"top_eV": 0.42, "neighbours_at_the_top_Å": "As 2.45, As 2.54, Se 2.54, Se 2.56, As 3.00, As 3.15", "next_site_eV": 0.1, "neighbours_there_Å": "Se 2.48, As 2.51, Se 2.51, As 2.56, As 2.60", "guest_moves_Å": 0.5, "film's_largest_move_Å": 1.3}, {"top_eV": 0.75, "neighbours_at_the_top_Å": "As 2.33, Se 2.42, Se 2.53, Se 2.76, Se 3.02", "next_site_eV": 0.1, "neighbours_there_Å": "As 2.37, Se 2.48, Se 2.53, Se 2.63, Se 2.92", "guest_moves_Å": 3.7, "film's_largest_move_Å": 1.4, "lesser_sites_passed": 1}], "film's_bonds_changed_at_the_end": {"made": {"Se–Se": 1}}, "lasting_change_in_the_film_eV": 0.0}}, "cell 2": {"search": "190 pulls and 5 bands met 158 sites and 26 converged saddles, in 9,865 force calls, of which the last 4,231 gained little or nothing.", "barrier_eV": {"r²SCAN": 1.2, "r²SCAN+rVV10": 1.2, "PBEsol": 1.14, "HSE06": 1.44, "DD-PBE0": 1.27}, "r²SCAN": {"lowest_site": {"film's_bonds_changed": {"broken": {"As–Se": 2}, "made": {"As–Se": 1}}, "neighbours_Å": "As 2.40, As 2.42, Se 2.49, Se 2.52, Se 2.60", "guest's_Bader_charge_e": 0.02, "cell's_moment_μB": 0, "film's_strain_energy_eV": 0.78, "atoms_within_3.6_Å_of_the_guest_xyz": "As 0.89 2.22 0.21; As -1.29 -0.07 2.05; Se 1.04 -2.22 0.44; Se 0.82 -0.46 -2.34; Se -2.59 -0.28 0.04"}, "highest_top": {"distance_from_the_lowest_site_Å": 8.0, "film's_bonds_changed_since_then": {"made": {"As–Se": 2}}, "neighbours_Å": "As 2.45, Se 2.57, Se 2.58, Se 2.59, Se 2.79, As 2.89", "guest's_Bader_charge_e": 0.03, "cell's_moment_μB": 0, "highest_filled_level": {"over_the_film's_valence_edge_eV": 0.3, "share_on_the_guest": 0.29}, "film's_strain_energy_eV": 0.48, "atoms_within_3.6_Å_of_the_guest_xyz": "As 1.19 -1.56 -1.46; Se 0.73 2.41 -0.49; Se -1.99 -0.51 1.56; Se -1.12 -0.72 -2.22; Se 2.07 -0.33 1.85; As -1.87 -2.17 -0.40; As -1.72 2.91 -0.42; Se 0.17 -3.51 -0.51"}, "hops": [{"top_eV": 0.57, "neighbours_at_the_top_Å": "As 2.42, Se 2.42, As 2.48, Se 2.70, Se 3.06", "next_site_eV": 0.35, "neighbours_there_Å": "Se 2.42, As 2.46, Se 2.53, As 2.75, Se 2.77, Se 3.19", "guest_moves_Å": 1.8, "film's_largest_move_Å": 0.6, "lesser_sites_passed": 1}, {"top_eV": 1.2, "neighbours_at_the_top_Å": "As 2.50, Se 2.55, Se 2.58, Se 2.67, Se 3.09, As 3.14", "next_site_eV": 0.33, "neighbours_there_Å": "As 2.42, Se 2.45, Se 2.48, Se 2.59", "guest_moves_Å": 4.6, "film's_largest_move_Å": 1.0, "lesser_sites_passed": 3}, {"top_eV": 1.17, "neighbours_at_the_top_Å": "As 2.42, Se 2.45, Se 2.72, Se 2.74, As 2.82, Se 2.94", "next_site_eV": 0.91, "neighbours_there_Å": "As 2.39, Se 2.51, Se 2.56, Se 2.57, As 2.65, As 2.89", "guest_moves_Å": 4.1, "film's_largest_move_Å": 0.9, "lesser_sites_passed": 3}, {"top_eV": 1.11, "neighbours_at_the_top_Å": "As 2.48, Se 2.56, Se 2.57, As 2.64, Se 2.72, Se 2.85, Se 3.02", "next_site_eV": 0.6, "neighbours_there_Å": "As 2.42, Se 2.42, Se 2.47, Se 2.52, As 2.97", "guest_moves_Å": 2.5, "film's_largest_move_Å": 1.2, "lesser_sites_passed": 1}, {"top_eV": 1.2, "neighbours_at_the_top_Å": "As 2.45, Se 2.57, Se 2.58, Se 2.59, Se 2.79, As 2.89", "next_site_eV": 0.4, "neighbours_there_Å": "Se 2.42, Se 2.45, As 2.45, As 2.55, As 2.81", "guest_moves_Å": 2.7, "film's_largest_move_Å": 1.5, "lesser_sites_passed": 2}, {"top_eV": 0.84, "neighbours_at_the_top_Å": "As 2.34, Se 2.40, Se 2.52, Se 2.75, As 3.07", "next_site_eV": 0.84, "neighbours_there_Å": "As 2.35, Se 2.41, Se 2.52, Se 2.68", "guest_moves_Å": 1.3, "film's_largest_move_Å": 1.3}], "film's_bonds_changed_at_the_end": {"broken": {"As–Se": 2}, "made": {"As–Se": 2}}, "lasting_change_in_the_film_eV": 0.0}}}, "doubts": ["Some of these results are doubtful; see the notes after them."], "notes_on_the_results": {"doubts": ["At the lowest site in cell 1, the guest binds to or undoes a flaw of the cell's own (As with 4 bonds), which may hold some of the charge, and may be rarer in a real film.", "At the lowest site in cell 2, the guest binds to or undoes a flaw of the cell's own (Se with 1 bonds, Se with 3 bonds), which may hold some of the charge, and may be rarer in a real film."]}, "run_times": ["further relaxations at one charge, in r²SCAN at the searches' cutoff, in our DFT code, 2 runs (106 atoms): 136 to 155 s each on one H100.", "a stretch of the search for hops, in r²SCAN at the searches' cutoff, in our DFT code, 3 runs (106 atoms): 478 to 1,230 s each on one H100.", "searches for saddles and their ends with a learned potential, and not DFT, 2 runs (106 atoms): 512 to 572 s each on one shared H100.", "saddles from proposed paths, in r²SCAN at the searches' cutoff, in our DFT code (106 atoms): 119 s on one H100.", "single points in r²SCAN, with the search for lower states, in our DFT code, 6 runs (105 to 106 atoms): 679 to 2,724 s each on 8 vCPUs (AMD EPYC 9755).", "single points in r²SCAN, then r²SCAN+rVV10, then PBEsol, with the search for lower states, in our DFT code, 6 runs (106 atoms): 587 to 1,601 s each on 8 vCPUs (AMD EPYC 9755).", "single points in HSE06, then DD-PBE0, with the search for lower states, in our DFT code, 6 runs (106 atoms): 55 to 76 s each on one H100.", "relaxations of the film with the guest taken out, in r²SCAN at the searches' cutoff, in our DFT code, 2 runs (105 atoms): 375 to 524 s each on 4 vCPUs (AMD EPYC 9755)."]}